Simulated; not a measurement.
{"formula": "LaCo2Zn", "space_group": "R3m", "property": "relaxed structure and formation energy", "method": {"name": "r²SCAN", "program": "dft", "known_error": "On magnetic metals in our tests, it missed measured formation enthalpies by 0.08 eV per atom and volumes by 2% on average. Its competing phases and elements may have used any of our builds. Put on one zero, their energies agreed within 0.13 meV per atom in nine of ten, but about one magnetic run in fifty ended in another state."}, "notes": ["A learned potential took the relaxation's first steps, and DFT finished it. No distortion of lower symmetry was looked for, except any that an order of spins or orbitals brings, so the crystal may be unstable against one.", "The hull is built from a list of measured and predicted phases of these elements, in the same method. Most of those were relaxed by a learned potential and then loosely by DFT, which in a few left the potential's cell as it was.", "In our tests the cohesive energies of 22 transition metals missed by 0.4 eV per atom on average, and a compound carries its elements' errors in proportion.", "The states at the Fermi level are averaged over about 0.1 eV.", "A label such as Co1 counts that element's sites, in the structure's order.", "The formation energy is relative to double hcp La, ferromagnetic fcc Co (lower in r²SCAN than its usual form) and hcp Zn.", "r²SCAN puts the magnetic metals Cr, Fe and Co too low in energy beside many of their compounds, so one that has been made can seem unstable, most of all where that element is among its competing phases. In our tests, the formation energies of CoSb, Co₂P, Zr₂Co, HfCo₂, FeGe, FeSi and Cr₃Si lay about 0.1 to 0.2 eV per atom above measured ones, but those of Pt's alloys with Cr or Fe (CrPt₃, FePt, FePt₃ and Fe₃Pt) lay about as far below.", "r²SCAN can give a metal moments that are too large, or that the real one lacks, and can choose the wrong order."], "caution": "Some of these results are doubtful; see the notes after them.", "values": {"formation_energy_eV_per_atom": -0.115, "energy_above_hull_meV_per_atom": 62, "cohesive_energy_eV_per_atom": 3.83, "band_gap_eV": 0.0, "states_at_fermi_level_per_eV_per_atom": 0.55, "unenhanced_sommerfeld_coefficient_mJ_per_K2_per_mol_of_atoms": 1.3, "density_g_per_cm3": 7.07, "volume_Å3_per_atom": 18.9, "magnetic_order": "ferromagnetic", "kind_of_order_is_decided_in_this_method": false, "net_moment_μB_per_formula_unit": 2.92, "dimensions_of_bonding": 3, "is_polar": true, "nearest_neighbours_Å": {"Co–Co": 2.36, "Co–Zn": 2.48, "La–Zn": 3.05}, "neighbours": {"La": "4 Zn (1 at 3.05 and 3 at 3.22 Å) and 7 Co (1 at 3.11, 3 at 3.18 and 3 at 3.28 Å)", "Co1": "3 Co at 2.36 Å, 3 Zn at 2.52 Å and 4 La (1 at 3.11 and 3 at 3.18 Å)", "Co2": "3 Co at 2.36 Å, 3 Zn at 2.48 Å and 3 La at 3.28 Å", "Zn": "6 Co (3 at 2.48 and 3 at 2.52 Å) and 4 La (1 at 3.05 and 3 at 3.22 Å)"}, "lowest_mixture_of_other_formulas": [{"formula": "LaCo3", "space_group": "R-3m", "share_of_atoms": 0.45, "formation_energy_eV_per_atom": -0.036, "structure_is_from": "Alexandria"}, {"formula": "LaZn2", "space_group": "Imma", "share_of_atoms": 0.375, "formation_energy_eV_per_atom": -0.4, "structure_is_from": "the Materials Project"}, {"formula": "LaCo13", "space_group": "Fm-3c", "share_of_atoms": 0.175, "formation_energy_eV_per_atom": -0.012, "structure_is_from": "the Materials Project"}], "energy_above_that_mixture_meV_per_atom": 54}, "structure": {"cell": {"a": 4.078, "c": 15.748}, "sites": [["La", "3a", 0, 0, 0], ["Co", "3a", 0, 0, 0.1973], ["Co", "3a", 0, 0, 0.5221], ["Zn", "3a", 0, 0, 0.8064]], "relaxed_in": "r²SCAN", "before_relaxation": {"source": "a calculated one from the Alexandria database", "space_group": "R3m", "cell": {"a": 4.103, "c": 15.49}, "sites": [["La", "3a", 0, 0, 0], ["Co", "3a", 0, 0, 0.1991], ["Co", "3a", 0, 0, 0.5246], ["Zn", "3a", 0, 0, 0.8051]]}}, "notes_on_the_results": {"notes": ["The crystal lies 62 meV per atom above another structure of this formula, one from Alexandria in space group Pmma. That structure has a formation energy of −0.177 eV per atom and 18.0 Å³ per atom, and is listed with 8 atoms in its primitive cell. On its own mesh of k-points, that structure's gap is zero in r²SCAN.", "The magnetic order is undecided, since the lowest states are too close to rank with confidence."]}, "run_times": {"relaxation_and_ground_state": ["The learned potential PET-OMat, first guess at the structure, which DFT may not use (4 atoms): 16 s on 4 vCPUs (Intel Xeon).", "r²SCAN single point, 9 runs: from 9 s (4 atoms, 675 k-points, light settings) to 37 s (8 atoms, 392 k-points, spin-polarised, light settings) on 4 vCPUs (Intel Xeon), summing to 3.3 min.", "r²SCAN single point, 7 runs (spin-polarised): from 10 s (8 atoms, 392 k-points, light settings) to 77 s (16 atoms, 256 k-points, light settings) on 16 vCPUs, summing to 4.1 min.", "r²SCAN relaxation, 5 runs (spin-polarised): from 13 s (4 atoms, 675 k-points, 5 steps) to 66 s (8 atoms, 270 k-points, 7 steps) on 16 vCPUs (Intel Xeon), summing to 3.2 min.", "r²SCAN single point (4 atoms, 675 k-points, spin-polarised, light settings): 3.5 min on 4 vCPUs (Intel Xeon).", "r²SCAN single point with band energies (4 atoms, 4,000 k-points, bands at 264 k-points, spin-polarised): 23 s on 16 vCPUs (Intel Xeon).", "Together these used 2.5 vCPU-hours."]}}